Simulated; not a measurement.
{"formula": "Ba2AuZn6Ga", "space_group": "C2/m", "property": "relaxed structure and formation energy", "method": {"name": "r²SCAN", "program": "dft", "known_error": "On alloys and other crystals with few anions or none in our tests, it missed measured formation enthalpies by 0.05 eV per atom and volumes by 1.5% on average. Its competing phases and elements may have used any of our builds. Put on one zero, their energies agreed within 0.13 meV per atom in nine of ten, but about one magnetic run in fifty ended in another state."}, "notes": ["The values with spin–orbit coupling rest on a further run, with no atom moved. All the others leave it out.", "The hull is built from a list of measured and predicted phases of these elements, in the same method. Most of those were relaxed by a learned potential and then loosely by DFT, which in a few left the potential's cell as it was.", "In our tests the cohesive energies of 22 transition metals missed by 0.4 eV per atom on average, and a compound carries its elements' errors in proportion.", "The states at the Fermi level are averaged over about 0.1 eV.", "A label such as Zn1 counts that element's sites, in the structure's order.", "The formation energy is relative to bcc Ba, fcc Au, hcp Zn and α-Ga.", "Our list of phases has no other structure of this formula, so none was compared."], "values": {"formation_energy_eV_per_atom": -0.297, "energy_above_hull_meV_per_atom": 99, "cohesive_energy_eV_per_atom": 2.21, "band_gap_eV": 0.0, "states_at_fermi_level_per_eV_per_atom": 0.4, "unenhanced_sommerfeld_coefficient_mJ_per_K2_per_mol_of_atoms": 0.93, "density_g_per_cm3": 6.81, "volume_Å3_per_atom": 22.78, "magnetic_order": "none", "formation_energy_with_spin_orbit_eV_per_atom": -0.304, "band_gap_with_spin_orbit_eV": 0.0, "states_at_fermi_level_with_spin_orbit_per_eV_per_atom": 0.4, "dimensions_of_bonding": 3, "is_polar": false, "nearest_neighbours_Å": {"Au–Zn": 2.53, "Zn–Zn": 2.55, "Zn–Ga": 2.56, "Ba–Zn": 3.45}, "neighbours": {"Ba": "12 Zn at 3.45 to 3.96 Å, 1 Au at 3.81 Å, 3 Ga (2 at 3.90 and 1 at 4.00 Å) and 2 Ba at 3.91 Å", "Au": "6 Zn (4 at 2.53 and 2 at 2.55 Å) and 2 Ba at 3.81 Å", "Zn1": "4 Zn (2 at 2.55 and 2 at 2.61 Å), 1 Au at 2.55 Å, 1 Ga at 2.60 Å and 4 Ba (2 at 3.50, 1 at 3.64 and 1 at 3.96 Å) [2 more Zn at 3.71 Å]", "Zn2": "1 Au at 2.53 Å, 3 Zn (1 at 2.55, 1 at 2.61 and 1 at 2.77 Å), 1 Ga at 2.56 Å and 4 Ba (1 at 3.45, 1 at 3.61 and 2 at 3.64 Å) [2 more Zn at 3.45 to 3.59 Å]", "Ga": "6 Zn (4 at 2.56 and 2 at 2.60 Å) and 6 Ba (4 at 3.90 and 2 at 4.00 Å) [icosahedron]"}, "lowest_mixture_of_other_formulas": [{"formula": "BaZn5", "space_group": "Cmcm", "share_of_atoms": 0.525, "formation_energy_eV_per_atom": -0.26, "structure_is_from": "the Materials Project"}, {"formula": "BaAuGa", "space_group": "P2_13", "share_of_atoms": 0.3, "formation_energy_eV_per_atom": -0.738, "structure_is_from": "OQMD"}, {"formula": "BaZn13", "space_group": "Fm-3c", "share_of_atoms": 0.175, "formation_energy_eV_per_atom": -0.216, "structure_is_from": "the Materials Project"}], "energy_above_that_mixture_meV_per_atom": 99}, "structure": {"cell": {"a": 12.32, "b": 6.211, "c": 7.595, "beta": 128.37}, "sites": [["Ba", "4i", 0.2322, 0, 0.8278], ["Au", "2a", 0, 0, 0], ["Zn", "4i", 0.248, 0, 0.3647], ["Zn", "8j", 0.0654, 0.2774, 0.295], ["Ga", "2d", 0, 0.5, 0.5]], "relaxed_in": "r²SCAN", "before_relaxation": {"source": "a calculated one from the Alexandria database", "space_group": "C2/m", "cell": {"a": 12.55, "b": 6.174, "c": 7.877, "beta": 128.86}, "sites": [["Ba", "4i", 0.2369, 0, 0.8257], ["Au", "2a", 0, 0, 0], ["Zn", "4i", 0.2483, 0, 0.3649], ["Zn", "8j", 0.061, 0.2707, 0.2974], ["Ga", "2d", 0, 0.5, 0.5]]}}, "notes_on_the_results": {"notes": ["DFT reaches this structure both by itself and after a learned potential has taken the relaxation's first steps. No distortion of lower symmetry was looked for, except any that an order of spins or orbitals brings, so the crystal may be unstable against one.", "No lower state came from starting with parallel spins."]}, "run_times": {"relaxation_and_ground_state": ["The learned potential PET-MAD, first guess at the structure, which DFT may not use (10 atoms): 12 s on 4 vCPUs (Intel Xeon).", "r²SCAN single point, 3 runs (10 atoms): from 20 s (45 k-points, spin-polarised) to 24 s (144 k-points, light settings) on 4 vCPUs (Intel Xeon), summing to 66 s.", "r²SCAN single point, 3 runs (10 atoms): from 7 s (144 k-points, spin-polarised, light settings) to 20 s (384 k-points) on 16 vCPUs, summing to 41 s.", "r²SCAN relaxation, 2 runs (10 atoms): 7 s (72 k-points, 5 steps) and 25 s (180 k-points, 6 steps) on 16 vCPUs.", "r²SCAN single point with band energies (10 atoms, 192 k-points, bands at 300 k-points): 40 s on 16 vCPUs (Intel Xeon).", "r²SCAN single point with density of states (10 atoms, 75 k-points, 600-point k-mesh for the density of states): 27 s on 16 vCPUs (Intel Xeon).", "r²SCAN+SOC single point with density of states (10 atoms, 75 k-points, 600-point k-mesh for the density of states): 34 s on 16 vCPUs (Intel Xeon).", "Together these used 52 vCPU-minutes."]}}